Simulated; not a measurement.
{"formula": "PuC10O2N2H10Cl4", "space_group": "P-1", "property": "electric field gradients and quadrupole couplings", "method": {"name": "r²SCAN+rVV10", "program": "dft", "known_error": "In our tests on 74 crystals, none a known magnet or with a U, 83 quadrupole couplings lay typically 10% from the measured ones, but small ones can be far off, and in four salts with nearly degenerate d orbitals Fe's Mössbauer splittings were mostly 1.6 to 3 times too large."}, "notes": ["The gradients are for atoms at rest. Vzz is the tensor's principal value of largest size. A coupling is the size of eQVzz/h, for the isotope's tabulated quadrupole moment Q (Stone, IAEA, INDC(NDS)-0833, 2021). A site's number counts its element's sites in the structure's order.", "Spin–orbit coupling is left out, which can move the gradients at and beside Pu. In our tests it moved some heavy elements' by next to nothing, and Bi's in Bi₂Se₃ by over half.", "The gradients are those of the magnetic state, whose order, uneven filling of the orbitals or slight distortion can give a site a gradient or an asymmetry that the structure's symmetry forbids. Where it makes a site's atoms differ, the largest is given. An NQR line leaves out the hyperfine field of that order, which would split it.", "Our tests had no ²H, and no ¹⁴N in a molecule. Where water or a CH₃, NH₃ or NH₄ group turns, a measured coupling is an average, and can be far smaller.", "The remaining notes are on the crystal's structure and ground state.", "A partly filled 5f shell has several states in r²SCAN, and a calculation can end in one that is up to 0.1 eV per atom above the lowest, with another gap and another ranking of the magnetic orders.", "r²SCAN puts the filled 5f levels of plutonium too high and the empty ones too low, so the real gap may be much wider than r²SCAN's.", "With spin–orbit coupling a gap in r²SCAN+rVV10 is usually too narrow, so it needn't be nearer the real one than the gap without.", "r²SCAN+rVV10 can choose the wrong magnetic order, or give one to a crystal that really has none."], "caution": "Some of these results are doubtful; see the notes after them.", "values": {"sites": {"N": {"Vzz_1e21_V_per_m2": 1.5, "asymmetry": 0.41, "isotope": "14N", "quadrupole_coupling_size_MHz": 0.743, "highest_NQR_line_MHz": 0.633}, "H1": {"Vzz_1e21_V_per_m2": 2.65, "asymmetry": 0.06, "isotope": "2H", "quadrupole_coupling_size_MHz": 0.183, "highest_NQR_line_MHz": 0.14}, "H2": {"Vzz_1e21_V_per_m2": 2.74, "asymmetry": 0.08, "isotope": "2H", "quadrupole_coupling_size_MHz": 0.189, "highest_NQR_line_MHz": 0.146}, "H3": {"Vzz_1e21_V_per_m2": 2.71, "asymmetry": 0.08, "isotope": "2H", "quadrupole_coupling_size_MHz": 0.188, "highest_NQR_line_MHz": 0.144}, "H4": {"Vzz_1e21_V_per_m2": 3.03, "asymmetry": 0.13, "isotope": "2H", "quadrupole_coupling_size_MHz": 0.21, "highest_NQR_line_MHz": 0.164}, "H5": {"Vzz_1e21_V_per_m2": 2.71, "asymmetry": 0.07, "isotope": "2H", "quadrupole_coupling_size_MHz": 0.187, "highest_NQR_line_MHz": 0.143}, "Pu": {"Vzz_1e21_V_per_m2": null}, "C1": {"Vzz_1e21_V_per_m2": -3.64, "asymmetry": 0.75}, "C2": {"Vzz_1e21_V_per_m2": 3.23, "asymmetry": 0.23}, "C3": {"Vzz_1e21_V_per_m2": 3.24, "asymmetry": 0.26}, "C4": {"Vzz_1e21_V_per_m2": 3.55, "asymmetry": 0.32}, "C5": {"Vzz_1e21_V_per_m2": -3.66, "asymmetry": 0.79}, "O": {"Vzz_1e21_V_per_m2": 2.38, "asymmetry": 0.09, "isotope": "17O", "quadrupole_coupling_size_MHz": 1.47, "highest_NQR_line_MHz": 0.442}, "Cl1": {"Vzz_1e21_V_per_m2": 5.37, "asymmetry": 0.97, "isotope": "35Cl", "quadrupole_coupling_size_MHz": 10.6, "highest_NQR_line_MHz": 6.08}, "Cl2": {"Vzz_1e21_V_per_m2": -5.69, "asymmetry": 0.77, "Vzz_axis": "at 71° to the line to its nearest atom, an H", "isotope": "35Cl", "quadrupole_coupling_size_MHz": 11.2, "highest_NQR_line_MHz": 6.15}}}, "structure": {"cell": {"a": 5.352, "b": 8.594, "c": 8.769, "alpha": 71.17, "beta": 71.49, "gamma": 86.93}, "sites": [["N", "2i", 0.3716, 0.2855, 0.2548], ["H", "2i", 0.1349, 0.4707, 0.1729], ["H", "2i", 0.2118, 0.6314, 0.3435], ["H", "2i", 0.2938, 0.7549, 0.4769], ["H", "2i", 0.336, 0.2251, 0.1798], ["H", "2i", 0.3882, 0.895, 0.659], ["Pu", "1a", 0, 0, 0], ["C", "2i", 0.2565, 0.428, 0.2547], ["C", "2i", 0.3023, 0.5145, 0.3515], ["C", "2i", 0.4199, 0.6972, 0.5521], ["C", "2i", 0.4696, 0.4537, 0.4498], ["C", "2i", 0.4716, 0.7793, 0.651], ["O", "2i", 0.3227, 0.9452, 0.9244], ["Cl", "2i", 0.0228, 0.9299, 0.3146], ["Cl", "2i", 0.1538, 0.3075, 0.9467]], "relaxed_in": "r²SCAN+rVV10", "starting_structure": "a measured one from the Crystallography Open Database"}, "ground_state": {"method": "r²SCAN+rVV10", "program": "dft", "energy_above_hull_meV_per_atom": 239, "magnetic_order": "ferromagnetic", "kind_of_order_is_decided_in_this_method": false}, "notes_on_the_results": {"notes": ["In 10²¹ V/m², Vzz comes out as +115 (asymmetry 0.10) at Pu. That isn't given as a value, since the f shell may be partly filled, and this calculation can't be relied on for which of its orbitals are filled.", "By Löwdin's projections, Cl1's p orbital along the axis of Vzz holds 1.76 electrons, and the two across it 1.87 each on average; Cl2's p orbital along the axis of Vzz holds 1.90 electrons, and the two across it 1.80 each on average. These counts move charge from anions to cations, so they compare only between sites with like neighbours, and to about 0.03 electron. In our tests an imbalance of under 0.2 electron followed the gradient poorly.", "Where the asymmetry is near 1, Vzz's sign and axis say little.", "The remaining notes are on the crystal's structure and ground state.", "The ground state's moments on plutonium are the spins alone, without the orbital moments that spin–orbit coupling brings. The real moments on plutonium, and their order, may be quite different, or they may vanish.", "The magnetic order is undecided, since the lowest states are too close to rank with confidence."]}, "run_times": {"this_property": ["r²SCAN+rVV10 single point with electric field gradients (29 atoms, 128 k-points, spin-polarised): 56 s on 16 vCPUs (AMD EPYC).", "r²SCAN+rVV10 single point (29 atoms, 128 k-points, spin-polarised): 1.8 min on 16 vCPUs (Intel Xeon).", "Together these used 43 vCPU-minutes."]}}